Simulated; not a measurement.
{"film": "amorphous Ga–Zn oxide (Ga:Zn = 1:1)", "defect": "one H in an oxygen vacancy", "method": "Plane-wave PAW DFT in VASP 6.6.1, with the potentials In_d, Ga_d_GW, Zn, O and H, at 450 eV, in a periodic amorphous cell of about 72 metal atoms, made self-consistent at the one k-point (¼, ¼, ¼). Each run begins with a rough one in PBEsol, which in a charged cell gives a BRMIX warning, as it starts from neutral atoms. Every run is a single point at a structure that r²SCAN relaxed in our DFT code, in a cell that a learned potential had quenched. A defect's structure is a minimum from a search about one site. It needn't be the lowest there, nor its charge the stable one. The cell has one defect for about 100 O, and a uniform background cancels any charge. Its O are matched to the perfect film's by the least movement, which also names any vacant site, and a distance from the defect is from the nearest of that site and its H. r²SCAN and LAK are meta-GGAs, and HSE06 is a screened hybrid. A quadrupole coupling, as NMR sees it, is C_Q = eQV_zz/h, where V_zz is the largest principal value in size of the electric field gradient at the nucleus, with the atoms at rest and no spin. η is that tensor's asymmetry, from 0 to 1, and near 1 the sign of C_Q means little. Q is 2.85783 for ²H, −25.58 for ¹⁷O, 772 for ¹¹⁵In, 107 for ⁷¹Ga and 122 for ⁶⁷Zn, in mb (Pyykkö, Mol. Phys. 116, 1328, 2018), the last good to 8%. The cores are frozen, so their polarisation is left out. The atoms described are any H, any hydroxyl's O, the nearest metal to any H on metal and, where electrons are trapped, the nearby metal or pair of metals whose spheres gain most s electrons in r²SCAN. Beside an H, those must also match the metals that hold the electrons in our DFT code. If that leaves no O or no metal, the most changed one is added, which is that within 4 Å whose 1s level the defect moves most, up or down. In, Ga and Zn count as bonded to O within 2.65, 2.35 and 2.5 Å, and to H within 2.45, 2.2 and 2.25, and H to O within 1.3.", "film's_making": "The film is modelled by 8 cubic, periodic and stoichiometric cells of 162 atoms, with no surface and no hydrogen of their own. A learned potential cooled each from a melt, at 10 K/ps from 1,900 to 700 K, at no pressure. r²SCAN relaxed the cells to zero pressure, though a cube keeps a shear stress of about 1 GPa, and aged them: it put a vacancy (neutral, and +2) or a proton at each O, or a hydride beside each metal atom, relaxed, undid that and relaxed again, and kept any form that was over 0.04 eV lower with no O–O or metal–metal bond. A wider search can still find lower ones. A sputtered or ALD film isn't made so, and its structure may differ.", "known_errors": "Against PySCF's r²SCAN with all electrons in 11 small molecules, the gradients at In, Ga and Zn were on average 10 to 12% too small with the usual potentials, and 2 to 4% with semicore ones, which free the next s and p shells. With either they were about 4% too small at O, and 3% too large at H. In four cells of amorphous InGaZnO₄, semicore potentials raised In's by 10%, Ga's by 9% and Zn's by 4%. No value here is corrected for that. In five defects' cells with the usual potentials, a cutoff of 600 eV or four k-points moved an element's in r²SCAN by under 1% on average. No larger cell was tried, and no second code has repeated a film.", "lab_check": "Against seven measured couplings of Zn, Ga and O in crystalline oxides and hydroxides, r²SCAN's median miss was 20%, which misses our bar of 15%, LAK's 20% and HSE06's 18%. r²SCAN's were 20 to 26% too small at three Ga, 43% at the one Zn, and up to 17% too large at three O. With semicore potentials, which we tried afterwards, its median miss was 18%. We found none at In or H, or in a film.", "series": "Quadrupole couplings: single H atoms in oxygen vacancies in amorphous Ga–Zn oxide (Ga:Zn = 1:1)", "cell": {"name": "cell 8, site 98", "atoms_with_no_defect": "Ga36 Zn36 O90", "side_Å": 12.65, "film's_density_g/cm³": 5.17}, "charge": "−1", "hydrogen_is": "H on metal", "metals_about_the_vacant_site_in_the_perfect_film": "GaZn3", "atoms_within_4_Å_of_the_defect_or_described_below,_by_their_numbers_in_this_cell,_xyz_in_Å": "the vacant site: 2.04 0.11 -0.87; H 161: 0.00 0.00 0.00; Zn 41: 3.54 0.09 -1.16; Zn 65: -1.16 0.17 1.07; Zn 51: 0.83 1.59 -0.59; Zn 40: 2.66 -0.06 1.08; O 130: 2.09 -2.08 -1.50; Ga 9: 0.96 -1.07 -2.53; O 128: 0.22 0.70 -2.64; O 83: 1.56 1.60 1.35; O 108: -0.74 -1.66 -2.06; O 79: -0.74 2.72 -0.90; O 96: -2.93 -0.24 0.48; Zn 43: -1.67 0.00 -2.57; O 116: -1.32 2.12 1.87; O 110: 2.56 1.96 -3.34; O 146: 2.25 3.23 -0.51; O 141: 4.67 -1.55 -0.35; O 127: 4.58 0.13 -2.79; O 88: -1.16 -0.34 3.00; Ga 6: 3.31 2.68 0.93; Ga 27: 3.85 -2.76 -1.44; O 136: 4.35 1.18 1.47; O 131: -1.83 -2.91 0.63; O 90: 1.83 -1.08 -4.15; Ga 34: 0.42 2.52 2.44; Ga 18: -1.55 -3.05 -1.18; O 99: 2.24 -1.20 2.62; Zn 42: 0.72 -0.20 3.63; O 75: 0.80 -3.44 1.27; Ga 1: 0.92 1.74 -4.09; Zn 38: 3.13 3.51 -2.24; Zn 70: 1.30 -3.64 -0.58; Zn 57: -2.11 3.23 0.41", "about_this_form": ["This form is a minimum in r²SCAN, but not in HSE06. Relaxing it in HSE06 in our DFT code led to another structure, with a move of 0.6 Å. All values here, HSE06's included, are at r²SCAN's structure.", "Its H is bonded as at charge +1, and metals nearby trap the two further electrons. Except in Ga-rich films with no In, such forms nearly always lie over their site's form at +1 in HSE06, even with the Fermi level at the conduction edge."], "nuclei": [{"nucleus": "²H of atom 161", "is": "an H on metal", "neighbours_(and_how_many_O_each_metal_has)": "Zn at 1.58 Å (3 O), Zn at 1.89 Å (4 O); nearest O at 2.61 and 2.74 Å", "C_Q_MHz": {"r²SCAN": 0.062, "LAK": 0.064, "HSE06": 0.063}, "η": {"r²SCAN": 0.32, "LAK": 0.32, "HSE06": 0.34}}, {"nucleus": "¹⁷O of atom 83", "is": "the most changed O within 4 Å", "neighbours_(and_how_many_O_each_metal_has)": "Ga at 1.82 Å (4 O), Zn at 2.01 Å (3 O), Zn at 2.07 Å (4 O), Ga at 2.10 Å (5 O)", "from_the_defect_Å": 2.61, "in_the_perfect_film": "Ga at 1.85 Å (4 O), Zn at 1.99 Å (4 O), Zn at 2.00 Å (4 O), Zn at 2.12 Å (5 O)", "moved_from_there_Å": 1.08, "in_the_perfect_film_in_r²SCAN": {"C_Q_MHz": 2.55, "η": 0.97}, "C_Q_MHz": {"r²SCAN": -3.83, "LAK": -3.65, "HSE06": -3.92}, "η": {"r²SCAN": 0.04, "LAK": 0.05, "HSE06": 0.06}}, {"nucleus": "⁶⁷Zn of atom 65", "is": "the nearest metal to an H on metal", "neighbours": "O at 1.91, 2.00 and 2.12 Å; H at 1.58 Å; nearest metal Zn at 2.92 Å", "from_the_defect_Å": 1.58, "in_the_perfect_film": "O at 1.88, 1.98, 2.00 and 2.12 Å; nearest metal Ga at 2.79 Å", "moved_from_there_Å": 0.25, "in_the_perfect_film_in_r²SCAN": {"C_Q_MHz": -25.8, "η": 0.83}, "C_Q_MHz": {"r²SCAN": 27.2, "LAK": 27.6, "HSE06": 28.0}, "η": {"r²SCAN": 0.76, "LAK": 0.76, "HSE06": 0.79}}, {"nucleus": "⁶⁷Zn of atom 41", "is": "a metal with a share of the trapped electrons", "neighbours": "O at 1.93 and 2.16 Å; nearest metal Zn at 2.41 Å", "from_the_defect_Å": 1.53, "in_the_perfect_film": "O at 1.90, 1.98, 2.01 and 2.04 Å; nearest metal Zn at 2.73 Å", "moved_from_there_Å": 0.5, "s_electrons_gained_in_r²SCAN": 0.18, "in_the_perfect_film_in_r²SCAN": {"C_Q_MHz": 20.9, "η": 0.96}, "C_Q_MHz": {"r²SCAN": -36.9, "LAK": -37.6, "HSE06": -38.6}, "η": {"r²SCAN": 0.72, "LAK": 0.71, "HSE06": 0.68}}, {"nucleus": "⁶⁷Zn of atom 40", "is": "a metal with a share of the trapped electrons", "neighbours": "O at 1.96, 2.01 and 2.13 Å; nearest metal Zn at 2.41 Å", "from_the_defect_Å": 2.05, "in_the_perfect_film": "O at 1.93, 1.99, 2.02 and 2.03 Å; nearest metal Zn at 2.73 Å", "moved_from_there_Å": 0.4, "s_electrons_gained_in_r²SCAN": 0.07, "in_the_perfect_film_in_r²SCAN": {"C_Q_MHz": 21.9, "η": 0.7}, "C_Q_MHz": {"r²SCAN": -18.2, "LAK": -18.8, "HSE06": -19.3}, "η": {"r²SCAN": 0.7, "LAK": 0.7, "HSE06": 0.66}}], "other_atoms_within_4_Å": {"columns": "the atom (and its neighbours), its distance from the defect in Å, C_Q in MHz in the perfect film in r²SCAN, the same here in r²SCAN, LAK and HSE06, and η here in r²SCAN", "rows": ["Zn 51 (4 O and 1 H, was 5 O) 1.89 -23.8 -15.2 -15.5 -15.6 0.96", "O 130 (Ga2Zn) 2.28 4.37 4.65 4.34 4.88 0.78", "Ga 9 (4 O, was 5 O) 2.31 7.3 29.8 29.9 30.8 0.12", "O 128 (Ga2Zn2) 2.60 -2.08 -2.36 -2.30 -2.45 0.83", "O 108 (Ga2Zn) 2.75 4.70 5.12 4.77 5.30 0.88", "O 79 (GaZn2) 2.96 5.25 4.82 4.47 5.03 0.26", "O 96 (GaZn2) 2.98 4.85 4.63 4.26 4.85 0.54", "Zn 43 (4 O) 3.06 19.0 21.2 21.6 21.5 0.94", "O 116 (GaZn3) 3.12 2.43 -2.03 -1.99 -2.11 0.93", "O 110 (Ga2Zn) 3.13 5.25 4.89 4.64 5.05 0.59", "O 146 (GaZn3) 3.14 -3.24 2.62 2.55 -2.68 0.97", "O 141 (Ga2Zn) 3.16 -5.16 -5.32 -5.01 -5.59 0.77", "O 127 (Ga2Zn) 3.19 5.88 5.26 4.82 5.49 0.17", "O 88 (GaZn3) 3.24 3.16 -3.60 -3.45 -3.72 0.78", "Ga 6 (5 O, was 4 O) 3.38 8.6 -16.1 -16.4 -16.8 0.74", "Ga 27 (4 O) 3.44 13.6 16.9 17.0 17.6 0.44", "O 136 (GaZn3) 3.46 2.30 -3.69 -3.56 -3.79 0.93", "O 131 (Ga2Zn) 3.50 5.74 5.85 5.44 6.03 0.68", "O 90 (GaZn2) 3.50 4.34 4.26 3.94 4.43 0.64", "Ga 34 (4 O) 3.53 19.5 10.5 10.6 10.8 0.86", "Ga 18 (4 O) 3.62 -8.2 10.2 10.1 10.4 0.54", "O 99 (GaZn3) 3.65 -3.34 3.06 2.88 3.15 0.86", "Zn 42 (4 O) 3.71 -17.8 13.5 13.7 -13.7 0.97", "O 75 (Ga2Zn) 3.75 5.75 5.71 5.28 5.90 0.13", "Ga 1 (5 O) 3.78 20.7 -20.7 -20.9 -21.4 0.88", "Zn 38 (4 O) 3.82 28.5 30.8 31.2 31.2 0.38", "Zn 70 (4 O) 3.84 28.6 20.2 20.5 20.6 0.48", "Zn 57 (4 O) 3.88 -8.3 14.4 14.5 14.6 0.28"]}, "run_times": ["r²SCAN ground state, with core levels and field gradients, in VASP, 2 runs (162 atoms): 551 to 578 s each on 16 vCPUs (AMD EPYC, Intel Xeon).", "LAK ground state, with core levels and field gradients, in VASP (162 atoms): 726 s on 16 vCPUs (AMD EPYC).", "HSE06 ground state, with core levels and field gradients, in VASP (162 atoms): 3,692 s on 16 vCPUs (AMD EPYC)."]}